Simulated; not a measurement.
{"material": "ScNi on H-terminated diamond(110)", "family": "contacts to diamond", "design": {"semiconductor": "diamond", "face": "(110)", "contact": "ScNi", "termination": "H"}, "name": "ScNi on H-terminated diamond(110)", "semiconductor": "diamond", "semiconductor_face": "(110)", "contact": "ScNi", "contact_structure": "relaxed from COD 1523178", "contact_space_group": "Pm-3m", "spin": "none, so any magnetic order is left out", "terminating_element": "H", "segregated_element": null, "method": "Periodic cells of alternating semiconductor and contact, each with two interfaces and its own orientation of the contact, which takes the strain. The learned potential PET-MAD chose each cell's endings and arrangement. Our DFT code then relaxed all but the semiconductor's middle in r²SCAN (PAW, 480 eV). A barrier joins r²SCAN's Fermi level to the bulk's HSE06 band edges through the electrostatic potential in that middle, with spin–orbit coupling in the valence edge. It and the interface energy are means of the cell's two interfaces. The interface energy is against the bulk semiconductor and the strained contact, whose strain energy is the learned potential's, at the chemical potentials given, which are in the middle of any range that is left free, and against the pure element for any added atoms. That with no reservoir has each cell at the potentials that favour it least, of those that the two crystals allow. A relaxation has settled once its forces are under 0.12 eV/Å and the next step promises under 0.03 eV, or once they are under 0.35 eV/Å and two steps have gained under 0.03 eV.", "check_against_measurements": {"summary": "This method failed its comparison with measurements on such contacts. Against published hole barriers of 38 contacts on bare or terminated diamond, it was 0.62 eV off (root mean square), and 0.31 eV too high on average. The difference between two contacts or terminations was 0.66 eV off, which ties with the 0.67 eV of predicting none. Compounds and interface energies are unchecked. That comparison came before terminated faces were made to keep their order, and a rerun of most of those cases was no better. The calculated gap is 5.30 eV, against a measured 5.47 (as quoted by Baumann and Nemanich, Journal of Applied Physics 83, 2072, 1998). So these values are this method's, and aren't known to be a real contact's.", "properties": {}}, "notes": ["with one cell, the barrier is that of the arrangement found, and another search could give a different one", "every interface is clean and at 0 K; the search lets the outer 3 to 4 Å of each crystal mix, which for a reactive metal can take up most or all of the contact, as that may be only 11 Å thick", "the search is short and can miss the lowest arrangement, and the barriers have no image lowering or band bending", "the k-mesh is shifted to leave out the zone's centre, so states at a band's very edge aren't sampled; a negative barrier means that the Fermi level lies in the band, and its size is rough", "VASP supplied the band edges' small steps from the k-mesh to the true extrema, and the spin–orbit shift", "each face has one terminating atom for each of its outer atoms, and the search favoured arrangements that keep that layer on it under the contact"], "electron_barrier_eV": 4.33, "hole_barrier_eV": 0.97, "hse06_band_gap_eV": 5.3, "interface_energy_J_per_m2": 0.54, "interface_energy_with_no_reservoir_J_per_m2": 0.54, "values_are": "means over the cells", "cells_without_a_result": 0, "barrier_standard_error_eV": 0.14, "barrier_standard_error_is": "from the 0.14 eV by which such a contact's cells usually scatter", "chemical_potentials_against_the_elements_eV": {"C": 0.0, "Sc": -0.49, "Ni": -0.49}, "cells": [{"contact_face": "(110)", "contact_strains_percent": [-2.0, -2.0], "area_angstrom2": 26.9, "formula": "C84H12Ni12Sc12", "electron_barrier_eV": 4.33, "hole_barrier_eV": 0.97, "interface_energy_J_per_m2": 0.54, "k_mesh": [6, 4, 1], "largest_force_eV_per_angstrom": 0.303, "relaxation_settled": true, "thickest_mixed_layer_angstrom": 0.0, "contact_atoms": 24, "contact_atoms_over_3.6_angstrom_from_the_semiconductors": 22, "structure_from_the_learned_potential": {"lattice_angstrom": [[2.518, 3.561, 0.0], [-5.035, 3.561, 0.0], [-0.025, -0.014, 34.961]], "species": ["Sc", "Sc", "Ni", "Ni", "Ni", "Ni", "Sc", "Sc", "H", "H", "H", "H", "H", "H", "C", "C", "C", "C", "C", "C", "C", "C", "C", "C", "C", "C", "C", "C", "C", "C", "C", "C", "C", "C", "C", "C", "C", "C", "C", "C", "C", "C", "C", "C", "C", "C", "C", "C", "C", "C", "C", "C", "C", "C", "C", "C", "C", "C", "C", "C", "C", "C", "C", "C", "C", "C", "C", "C", "C", "C", "C", "C", "C", "C", "C", "C", "C", "C", "C", "C", "C", "C", "C", "C", "C", "C", "C", "C", "C", "C", "C", "C", "C", "C", "C", "C", "C", "C", "H", "H", "H", "H", "H", "H", "Sc", "Sc", "Ni", "Ni", "Ni", "Ni", "Sc", "Sc", "Ni", "Ni", "Sc", "Sc", "Ni", "Ni", "Sc", "Sc"], "cartesian_positions_angstrom": [[1.249, 4.335, -15.384], [-1.269, 6.117, -15.385], [-1.27, 3.445, -15.142], [-3.788, 5.227, -15.139], [-0.009, 5.217, -13.35], [-2.537, 7.012, -13.341], [-2.528, 4.34, -12.978], [-0.015, 2.555, -12.969], [-2.517, 6.798, -10.339], [-1.249, 1.198, -10.333], [-3.785, 4.749, -10.32], [-2.508, 3.233, -10.336], [-1.241, 4.768, -10.33], [-0.0, 3.27, -10.313], [-2.516, 6.214, -9.408], [-1.256, 1.795, -9.41], [1.261, 1.799, -9.398], [0.0, 2.644, -9.401], [-2.511, 2.65, -9.403], [-1.255, 5.364, -9.404], [-1.26, 4.45, -8.178], [-3.78, 4.444, -8.173], [-0.003, 0.0, -8.177], [1.255, 4.442, -8.18], [-0.007, 3.564, -8.182], [-2.516, 3.563, -8.179], [1.267, 1.783, -6.916], [-1.253, 5.338, -6.917], [-1.257, 1.777, -6.92], [-2.508, 6.23, -6.92], [-2.514, 2.672, -6.92], [0.002, 2.67, -6.921], [-2.517, 3.56, -5.661], [1.255, 4.449, -5.659], [-3.775, 4.454, -5.66], [0.0, 0.0, -5.665], [-0.001, 3.558, -5.662], [-1.257, 4.453, -5.658], [-2.519, 2.67, -4.403], [-2.515, 6.23, -4.404], [-0.004, 2.669, -4.406], [-1.262, 1.778, -4.403], [1.258, 1.781, -4.403], [-1.256, 5.337, -4.4], [-2.518, 3.561, -3.147], [-1.259, 4.451, -3.147], [-2.518, 7.121, -3.147], [-3.777, 4.451, -3.147], [0.0, 3.561, -3.147], [-1.259, 0.89, -3.147], [-1.259, 5.341, -1.888], [-2.518, 2.67, -1.888], [-3.777, 5.341, -1.888], [-2.518, 6.231, -1.888], [-1.259, 1.78, -1.888], [0.0, 2.67, -1.888], [-2.518, 3.561, -0.629], [-1.259, 4.451, -0.629], [-2.518, 7.121, -0.629], [-3.777, 4.451, -0.629], [0.0, 3.561, -0.629], [1.259, 4.451, -0.629], [-1.259, 5.341, 0.629], [-2.518, 2.67, 0.629], [-3.777, 5.341, 0.629], [-2.518, 6.231, 0.629], [-1.259, 1.78, 0.629], [0.0, 2.67, 0.629], [-2.518, 3.561, 1.888], [-1.259, 4.451, 1.888], [-2.518, 7.121, 1.888], [-3.777, 4.451, 1.888], [0.0, 3.561, 1.888], [1.259, 4.451, 1.888], [-1.259, 5.341, 3.147], [-2.518, 2.67, 3.147], [-3.777, 5.341, 3.147], [-2.518, 6.231, 3.147], [-1.259, 1.78, 3.147], [0.0, 2.67, 3.147], [-5.038, 3.563, 4.403], [-2.52, 3.556, 4.403], [0.002, 3.564, 4.402], [-3.776, 4.449, 4.404], [-1.263, 4.445, 4.402], [1.26, 4.454, 4.403], [-2.522, 6.227, 5.66], [-3.778, 5.34, 5.664], [-1.26, 1.788, 5.658], [-1.266, 5.341, 5.656], [-2.525, 2.663, 5.66], [0.002, 2.67, 5.66], [-0.0, 0.021, 6.885], [1.262, 4.436, 6.885], [-1.26, 4.429, 6.881], [-2.523, 3.581, 6.886], [-3.781, 4.436, 6.891], [0.002, 3.58, 6.894], [-1.251, 1.49, 7.803], [-2.539, 6.525, 7.801], [-2.506, 2.983, 7.81], [-1.261, 5.017, 7.81], [-3.78, 5.018, 7.821], [-0.001, 2.988, 7.819], [-1.286, 6.102, 10.455], [1.226, 4.319, 10.458], [-3.809, 5.216, 10.822], [-1.283, 3.422, 10.835], [-2.548, 6.988, 12.617], [-0.032, 5.207, 12.621], [-2.546, 4.319, 12.867], [-0.028, 2.536, 12.868], [-1.289, 3.433, 15.221], [-3.807, 5.213, 15.223], [-1.29, 6.104, 15.043], [1.228, 4.323, 15.044], [-0.034, 5.21, 17.225], [-2.551, 6.99, 17.224], [-2.549, 4.321, 17.398], [-0.031, 2.54, 17.4]]}, "structure_relaxed_in_r2scan": {"lattice_angstrom": [[2.518, 3.561, 0.0], [-5.035, 3.561, 0.0], [-0.037, -0.005, 35.162]], "species": ["Sc", "Sc", "Ni", "Ni", "Ni", "Ni", "Sc", "Sc", "H", "H", "H", "H", "H", "H", "C", "C", "C", "C", "C", "C", "C", "C", "C", "C", "C", "C", "C", "C", "C", "C", "C", "C", "C", "C", "C", "C", "C", "C", "C", "C", "C", "C", "C", "C", "C", "C", "C", "C", "C", "C", "C", "C", "C", "C", "C", "C", "C", "C", "C", "C", "C", "C", "C", "C", "C", "C", "C", "C", "C", "C", "C", "C", "C", "C", "C", "C", "C", "C", "C", "C", "C", "C", "C", "C", "C", "C", "C", "C", "C", "C", "C", "C", "C", "C", "C", "C", "C", "C", "H", "H", "H", "H", "H", "H", "Sc", "Sc", "Ni", "Ni", "Ni", "Ni", "Sc", "Sc", "Ni", "Ni", "Sc", "Sc", "Ni", "Ni", "Sc", "Sc"], "cartesian_positions_angstrom": [[1.252, 4.33, -15.427], [-1.264, 6.111, -15.428], [-1.265, 3.439, -15.202], [-3.783, 5.222, -15.203], [-0.005, 5.218, -13.398], [-2.526, 7.002, -13.396], [-2.523, 4.333, -13.011], [-0.007, 2.547, -13.0], [-2.51, 6.798, -10.329], [-1.258, 1.206, -10.329], [-3.772, 4.767, -10.327], [-2.514, 3.227, -10.327], [-1.242, 4.781, -10.34], [0.01, 3.252, -10.324], [-2.506, 6.212, -9.406], [-1.253, 1.793, -9.407], [1.27, 1.799, -9.404], [0.008, 2.649, -9.404], [-2.513, 2.648, -9.397], [-1.251, 5.354, -9.406], [-1.254, 4.446, -8.175], [-3.772, 4.443, -8.175], [0.003, 0.002, -8.175], [1.265, 4.449, -8.173], [0.007, 3.565, -8.174], [-2.512, 3.564, -8.172], [1.265, 1.779, -6.916], [-1.251, 5.337, -6.913], [-1.253, 1.783, -6.913], [-2.51, 6.229, -6.912], [-2.514, 2.669, -6.912], [0.008, 2.671, -6.914], [-2.512, 3.56, -5.658], [1.264, 4.452, -5.659], [-3.77, 4.447, -5.66], [0.005, 0.002, -5.658], [0.003, 3.566, -5.659], [-1.258, 4.45, -5.655], [-2.519, 2.671, -4.402], [-2.515, 6.23, -4.404], [0.002, 2.67, -4.404], [-1.259, 1.784, -4.403], [1.261, 1.782, -4.404], [-1.257, 5.342, -4.401], [-2.518, 3.561, -3.147], [-1.259, 4.451, -3.147], [-2.518, 7.121, -3.147], [-3.777, 4.451, -3.147], [0.0, 3.561, -3.147], [-1.259, 0.89, -3.147], [-1.259, 5.341, -1.888], [-2.518, 2.67, -1.888], [-3.777, 5.341, -1.888], [-2.518, 6.231, -1.888], [-1.259, 1.78, -1.888], [0.0, 2.67, -1.888], [-2.518, 3.561, -0.629], [-1.259, 4.451, -0.629], [-2.518, 7.121, -0.629], [-3.777, 4.451, -0.629], [0.0, 3.561, -0.629], [1.259, 4.451, -0.629], [-1.259, 5.341, 0.629], [-2.518, 2.67, 0.629], [-3.777, 5.341, 0.629], [-2.518, 6.231, 0.629], [-1.259, 1.78, 0.629], [0.0, 2.67, 0.629], [-2.518, 3.561, 1.888], [-1.259, 4.451, 1.888], [-2.518, 7.121, 1.888], [-3.777, 4.451, 1.888], [0.0, 3.561, 1.888], [1.259, 4.451, 1.888], [-1.259, 5.341, 3.147], [-2.518, 2.67, 3.147], [-3.777, 5.341, 3.147], [-2.518, 6.231, 3.147], [-1.259, 1.78, 3.147], [0.0, 2.67, 3.147], [-5.034, 3.56, 4.405], [-2.518, 3.56, 4.407], [0.0, 3.561, 4.403], [-3.777, 4.454, 4.404], [-1.259, 4.454, 4.406], [1.26, 4.453, 4.408], [-2.519, 6.228, 5.668], [-3.775, 5.346, 5.665], [-1.256, 1.788, 5.669], [-1.259, 5.348, 5.671], [-2.517, 2.668, 5.671], [0.004, 2.668, 5.664], [0.006, 0.023, 6.894], [1.259, 4.429, 6.894], [-1.262, 4.427, 6.891], [-2.521, 3.579, 6.898], [-3.773, 4.439, 6.897], [-0.002, 3.577, 6.895], [-1.258, 1.476, 7.811], [-2.518, 6.551, 7.819], [-2.506, 2.999, 7.827], [-1.262, 5.009, 7.82], [-3.772, 5.023, 7.821], [-0.013, 2.986, 7.816], [-1.3, 6.105, 10.473], [1.216, 4.321, 10.465], [-3.821, 5.214, 10.856], [-1.3, 3.431, 10.858], [-2.56, 6.995, 12.665], [-0.042, 5.213, 12.664], [-2.559, 4.324, 12.885], [-0.042, 2.543, 12.884], [-1.301, 3.436, 15.3], [-3.819, 5.216, 15.3], [-1.301, 6.106, 15.096], [1.216, 4.325, 15.097], [-0.042, 5.216, 17.308], [-2.56, 6.996, 17.309], [-2.56, 4.326, 17.518], [-0.043, 2.545, 17.519]]}}], "run_times": ["structure search with the learned potential PET-MAD (120 atoms): 748 s on 16 vCPUs (AMD EPYC).", "r²SCAN relaxation in our DFT code (120 atoms): 498 s on 16 vCPUs (Intel Xeon).", "r²SCAN single point in our DFT code (120 atoms): 125 s on 16 vCPUs (AMD EPYC)."]}